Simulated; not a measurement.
{"formula": "ScFe6Ge4", "space_group": "R-3m", "property": "a calculation that gave no result", "of": {"calculation": "the Boltzmann equation for a magnet"}, "method": {"name": "An attempt at harmonic phonons and their coupling to each spin's electrons by linear response in PBEsol, without spin–orbit coupling, and then at the Boltzmann equation", "program": "dft"}, "notes": ["The remaining notes are on the crystal's structure and ground state.", "r²SCAN can give a metal moments that are too large, or that the real one lacks, and can choose the wrong order."], "structure": {"cell": {"a": 5.095, "c": 19.977}, "sites": [["Sc", "3a", 0, 0, 0], ["Fe", "18h", 0.1623, 0.8377, 0.4368], ["Ge", "6c", 0, 0, 0.1306], ["Ge", "6c", 0, 0, 0.3329]], "relaxed_in": "r²SCAN", "starting_structure": "a calculated one from the Materials Cloud three-dimensional crystals database, as copied in the data set Massive Atomic Diversity"}, "ground_state": {"method": "r²SCAN", "program": "dft", "energy_above_hull_meV_per_atom": 0, "magnetic_order": "antiferromagnetic"}, "notes_on_the_results": {"notes": ["It was stopped before it finished."]}, "run_times": {"this_calculation": ["PBEsol single point (22 atoms, 49 k-points, spin-polarised): 13 s on 4 vCPUs (AMD EPYC).", "PBEsol single point (22 atoms, 432 k-points, spin-polarised): 23 s on 16 vCPUs (AMD EPYC).", "PBEsol relaxation (22 atoms, 169 k-points, spin-polarised, 6 steps): 18 s on 16 vCPUs (AMD EPYC).", "PBEsol DFPT electron–phonon coupling with its ground state and Boltzmann resistivity, unfinished (22 atoms, 128 k-points, 16-point q-mesh, spin-polarised): 20 h on 60 vCPUs (Intel Xeon).", "Together these used 1200 vCPU-hours."]}}